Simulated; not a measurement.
{"formula": "YbFe2", "space_group": "Fd-3m", "property": "magnetic ground state among collinear orders", "method": {"name": "r²SCAN", "program": "dft", "known_error": "On metals of V to Ni other than oxides and halides in our tests, it told rightly whether a magnet has a net moment or is an antiferromagnet in 82 of 96, made strong magnets' net moments 14% too large on average, and gave moments to 13 of 22 that have no magnetic order."}, "notes": ["The moments are spins alone, and a site's is that within a sphere whose radius is about 0.4 of its atom's shortest bond.", "The values with spin–orbit coupling rest on a further run, with no atom moved and the spins started along c. All the others leave it out.", "A real form can lie above another if it is made at high pressure or temperature. DFT can also misrank two forms, as r²SCAN puts rutile above anatase, and hcp Co above bcc.", "r²SCAN binds trivalent Yb too weakly, by about 0.6 eV for each Yb atom beyond its usual error, and divalent YbCl₂ by 0.4, in our tests against measurement. It also puts Yb's filled 4f levels too high, which narrows the gap of a compound of divalent Yb or closes it. r²SCAN puts the magnetic metals Cr, Fe and Co too low in energy beside many of their compounds, so one that has been made can seem unstable, most of all where that element is among its competing phases.", "r²SCAN can give a metal moments that are too large, or that the real one lacks, and can choose the wrong order."], "caution": "Some of these results are doubtful; see the notes after them.", "values": {"magnetic_order": "antiferromagnetic", "kind_of_order_is_decided_in_this_method": true, "net_moment_μB_per_formula_unit": 0.0, "site_moments_μB": {"Yb": [0.1, -0.1, 0.0], "Fe": [2.7, -2.7]}, "with_spin_orbit": {"sizes_of_spin_moments_μB": {"Fe": 2.69}}, "without_it_on_the_same_k_points": {"sizes_of_spin_moments_μB": {"Fe": 2.69}}, "list_of_orders": [{"order": "parallel spins", "energy_meV_per_magnetic_atom": 0}, {"order": "spins opposed in 1/4 of the Fe–Fe pairs at 2.58 Å and half at 4.47 Å", "energy_meV_per_magnetic_atom": 44}, {"order": "the ground state's order (spins opposed in 1/3 of the Fe–Fe pairs at 2.58 Å and 2/3 at 4.47 Å)", "energy_meV_per_magnetic_atom": 48}, {"order": "spins opposed in 2/3 of the Fe–Fe pairs at 2.58 Å and 1/3 at 4.47 Å", "energy_meV_per_magnetic_atom": 189}]}, "structure": {"origin_choice": 2, "cell": {"a": 7.363}, "sites": [["Yb", "8a", 0.125, 0.125, 0.125], ["Fe", "16d", 0.5, 0.5, 0.5]], "relaxed_in": "r²SCAN", "starting_structure": "a calculated one from the Materials Project"}, "ground_state": {"method": "r²SCAN", "program": "dft", "energy_above_hull_meV_per_atom": 166}, "notes_on_the_results": {"notes": ["By their coarse meshes of k-points, the list's energies can be several meV off.", "Another structure of this formula, one from the Materials Project in space group P6_3/mmc, lies 39 meV per atom below the crystal.", "Spins are opposed in 1/3 of the Fe–Fe pairs at 2.60 Å. The spins form (100) layers 1.8 Å apart, two up and two down.", "This is the lowest state found from six collinear starts. The list's distances and energies, per Fe, are from rougher runs with fewer k-points, on the structure relaxed from parallel spins. With the two compared states relaxed and with the full k-points, this state lies 4.6 meV per Fe below parallel spins. The list leaves out further states, from +198 up.", "In its magnetic order, a distortion strains the crystal by up to 1.1% and shifts atoms by up to 0.09 Å, which is averaged out in the structure that is given.", "Spin–orbit coupling takes the ground state's density of states at the Fermi level from 1.00 to 1.42 per eV per atom. So large a change may come from a sharp peak, and is then unreliable."]}}